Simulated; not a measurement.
{"formula": "W2Al3Ge", "space_group": "P1", "property": "electric field gradients and quadrupole couplings", "method": {"name": "r²SCAN", "program": "dft", "known_error": "In our tests on 74 crystals, 83 quadrupole couplings of various elements lay typically 10% from the measured ones, and within 25% four times in five, though small ones can be far off."}, "notes": ["The gradients are for atoms at rest. Vzz is the tensor's principal value of largest size. A coupling is the size of eQVzz/h, for the isotope's tabulated quadrupole moment Q (Stone, IAEA, INDC(NDS)-0833, 2021). A site's number counts its element's sites in the structure's order.", "Spin–orbit coupling is left out, which can move the gradients at and beside W. In our tests it moved some heavy elements' by next to nothing, and Bi's in Bi₂Se₃ by over half.", "We haven't compared a gradient at W1, W2, W3, W4, W5 and W6 with measurement, so the known error doesn't cover it."], "caution": "Some of these results are doubtful; see the notes after them.", "values": {"sites": {"W1": {"Vzz_1e21_V_per_m2": -10.9, "asymmetry": 0.68}, "W2": {"Vzz_1e21_V_per_m2": -11.5, "asymmetry": 0.61}, "W3": {"Vzz_1e21_V_per_m2": -20.9, "asymmetry": 0.41}, "W4": {"Vzz_1e21_V_per_m2": -19.0, "asymmetry": 0.68}, "W5": {"Vzz_1e21_V_per_m2": -19.4, "asymmetry": 0.59}, "W6": {"Vzz_1e21_V_per_m2": 11.0, "asymmetry": 0.81}, "Al1": {"Vzz_1e21_V_per_m2": -0.98, "asymmetry": 0.58, "Vzz_axis": "at 58° to its shortest bond (to Al)", "isotope": "27Al", "quadrupole_coupling_size_MHz": 3.48, "highest_NQR_line_MHz": 0.987}, "Al2": {"Vzz_1e21_V_per_m2": -1.13, "asymmetry": 0.66, "Vzz_axis": "at 70° to its shortest bond (to Al)", "isotope": "27Al", "quadrupole_coupling_size_MHz": 4.02, "highest_NQR_line_MHz": 1.13}, "Al3": {"Vzz_1e21_V_per_m2": -2.67, "asymmetry": 0.62, "Vzz_axis": "at 13° to its shortest bond (to W)", "isotope": "27Al", "quadrupole_coupling_size_MHz": 9.48, "highest_NQR_line_MHz": 2.67}, "Al4": {"Vzz_1e21_V_per_m2": -2.68, "asymmetry": 0.25, "Vzz_axis": "at 69° to its shortest bond (to Al)", "isotope": "27Al", "quadrupole_coupling_size_MHz": 9.52, "highest_NQR_line_MHz": 2.82}, "Al5": {"Vzz_1e21_V_per_m2": -2.4, "asymmetry": 0.34, "Vzz_axis": "towards a neighbouring W", "isotope": "27Al", "quadrupole_coupling_size_MHz": 8.52, "highest_NQR_line_MHz": 2.5}, "Al6": {"Vzz_1e21_V_per_m2": -2.69, "asymmetry": 0.27, "Vzz_axis": "at 68° to its shortest bond (to Al)", "isotope": "27Al", "quadrupole_coupling_size_MHz": 9.52, "highest_NQR_line_MHz": 2.82}, "Al7": {"Vzz_1e21_V_per_m2": -1.21, "asymmetry": 0.48, "Vzz_axis": "at 70° to its shortest bond (to Al)", "isotope": "27Al", "quadrupole_coupling_size_MHz": 4.3, "highest_NQR_line_MHz": 1.24}, "Al8": {"Vzz_1e21_V_per_m2": -2.7, "asymmetry": 0.62, "Vzz_axis": "at 76° to its shortest bond (to Ge)", "isotope": "27Al", "quadrupole_coupling_size_MHz": 9.58, "highest_NQR_line_MHz": 2.7}, "Al9": {"Vzz_1e21_V_per_m2": -2.45, "asymmetry": 0.65, "Vzz_axis": "at 75° to its shortest bond (to Ge)", "isotope": "27Al", "quadrupole_coupling_size_MHz": 8.68, "highest_NQR_line_MHz": 2.44}, "Ge1": {"Vzz_1e21_V_per_m2": -4.98, "asymmetry": 0.1, "isotope": "73Ge", "quadrupole_coupling_size_MHz": 23.6, "highest_NQR_line_MHz": 3.93}, "Ge2": {"Vzz_1e21_V_per_m2": -5.66, "asymmetry": 0.21, "isotope": "73Ge", "quadrupole_coupling_size_MHz": 26.8, "highest_NQR_line_MHz": 4.46}, "Ge3": {"Vzz_1e21_V_per_m2": -5.45, "asymmetry": 0.2, "isotope": "73Ge", "quadrupole_coupling_size_MHz": 25.8, "highest_NQR_line_MHz": 4.29}}}, "structure": {"cell": {"a": 4.825, "b": 4.837, "c": 13.36, "alpha": 90.49, "beta": 90.79, "gamma": 60.06}, "sites": [["W", "1a", 0, 0, 0], ["W", "1a", -0.0056, 0.4479, 0.8399], ["W", "1a", 0.5428, 0.4457, 0.6688], ["W", "1a", 0.5663, 0.4425, 0.1713], ["W", "1a", 0.9561, 0.4428, 0.3359], ["W", "1a", 0.9639, 0.0157, 0.5039], ["Al", "1a", 0.211, 0.1132, 0.6698], ["Al", "1a", 0.2347, 0.1053, 0.1712], ["Al", "1a", 0.2865, 0.7807, 0.3365], ["Al", "1a", 0.3404, 0.3199, 0.0049], ["Al", "1a", 0.3028, 0.3365, 0.5026], ["Al", "1a", 0.334, 0.788, 0.835], ["Al", "1a", 0.6237, 0.1072, 0.3356], ["Al", "1a", 0.8746, 0.7775, 0.6705], ["Al", "1a", 0.8986, 0.7812, 0.1699], ["Ge", "1a", 0.6344, 0.6773, 0.5027], ["Ge", "1a", 0.6606, 0.1179, 0.8346], ["Ge", "1a", 0.6672, 0.6622, 0.0054]], "relaxed_in": "r²SCAN", "starting_structure": "a calculated one from the Materials Project"}, "ground_state": {"method": "r²SCAN", "program": "dft", "energy_above_hull_meV_per_atom": 48, "magnetic_order": "none"}, "notes_on_the_results": {"notes": ["By Löwdin's projections, Al4's p orbital along the axis of Vzz holds 0.83 electrons, and the two across it 0.68 each on average; Al6's p orbital along the axis of Vzz holds 0.83 electrons, and the two across it 0.68 each on average; Al8's p orbital along the axis of Vzz holds 0.84 electrons, and the two across it 0.68 each on average. These counts move charge from anions to cations, so they compare only between sites with like neighbours, and to about 0.03 electron. In our tests an imbalance of under 0.2 electron followed the gradient poorly.", "At W1, W2, W3, W4, W5, W6, Ge1, Ge2 and Ge3, a coarser mesh of k-points may change the gradient by up to a quarter, or by 0.04 × 10²¹ V/m² where it is small.", "Where the asymmetry is near 1, Vzz's sign and axis say little."]}, "run_times": {"this_property": ["r²SCAN single point with electric field gradients, 2 runs (18 atoms): 38 s (728 k-points) and 42 s (360 k-points) on 16 vCPUs (AMD EPYC).", "r²SCAN single point (18 atoms, 360 k-points): 54 s on 16 vCPUs (AMD EPYC).", "Together these used 36 vCPU-minutes."]}}